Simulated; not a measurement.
{"formula": "Zn2Ti3O8", "space_group": "C2/m", "property": "surface energy and band edges", "of": {"face": "(3 1 -1)", "termination": "O, with O at 0.22 Å and Ti at 0.54 Å beneath it as cut"}, "method": {"name": "r²SCAN on a slab, with HSE06 for the band edges that are marked so", "program": "dft", "known_error": "In our tests on ten faces, ionisation energies were on average 0.4 eV off in HSE06 and 0.8 in r²SCAN, and up to 1.1 and 1.7 too low (MgO), and seven faces' affinities 0.3 and 0.4 eV off on average, and up to 0.9 and 1.2; the surface energy is untested."}, "notes": ["The cut breaks 8.8 Ti–O (1.94 to 2.09 Å) and 4.4 Zn–O (2.02 Å) bonds per nm², for the two new faces together.", "The slab is bare and stoichiometric. A learned potential (PET-OMat) chose its cut and starting positions, from which r²SCAN relaxed it, with its middle held. A reconstruction may have been missed.", "The remaining notes are on the crystal's structure and ground state.", "The gap in r²SCAN is typically 20 to 30% too narrow, by our tests."], "caution": "The crystal's structure or ground state is in some doubt; see the notes after the results.", "structure": {"cell": {"a": 11.448, "b": 5.997, "c": 5.074, "beta": 124.07}, "sites": [["Zn", "4i", 0.3157, 0, 0.7854], ["Ti", "2a", 0, 0, 0], ["Ti", "4h", 0, 0.2661, 0.5], ["O", "4i", 0.1112, 0, 0.4728], ["O", "4i", 0.3898, 0, 0.5052], ["O", "8j", 0.1062, 0.2319, 0.9551]], "relaxed_in": "r²SCAN", "starting_structure": "a calculated one from the Materials Project", "slab": {"atoms": 78, "thickness_A": 19.0, "surface_cell": {"a": 5.91, "b": 7.86, "gamma": 79.4}}}, "values": {"surface_energy_J_per_m2": 0.74, "ionisation_energy_eV": 7.39, "electron_affinity_eV": 4.67, "ionisation_energy_hse06_eV": 8.13, "electron_affinity_hse06_eV": 4.19, "gap_at_face_eV": 2.72, "tensile_surface_stress_averaged_over_directions_N_per_m": 0.0, "outer_atoms_move_out_from_slab_middle_A": {"O": 0.01}}, "ground_state": {"method": "r²SCAN", "program": "dft", "energy_above_hull_meV_per_atom": 47, "magnetic_order": "none"}, "notes_on_the_results": {"notes": ["The remaining notes are on the crystal's structure and ground state.", "The crystal's relaxation moved far from the starting structure.", "The crystal lies 47 meV per atom above another structure of this formula, one from the Materials Project in space group P4_332."]}, "run_times": {"this_property": ["The learned potential PET-OMat, first guess at the structure, which DFT may not use (13 atoms): 16 s on 4 vCPUs (AMD EPYC).", "The learned potential PET-OMat, screening and relaxations of candidate slabs, 3 runs (at most 128 atoms): from 91 s (1 face) to 7.7 min (14 faces) on 16 vCPUs, summing to 11 min.", "r²SCAN relaxation in a fixed cell, 6 runs (cell with vacuum): from 14 s (39 atoms, 12 k-points, 5 steps) to 41 s (78 atoms, 9 k-points, 7 steps) on 16 vCPUs (AMD EPYC), summing to 2.6 min.", "r²SCAN single point, 8 runs (cell with vacuum): from 10 s (39 atoms, 9 k-points) to 33 s (78 atoms, 12 k-points) on 16 vCPUs (AMD EPYC), summing to 2.4 min.", "r²SCAN single point, 4 runs: from 10 s (13 atoms, 80 k-points) to 21 s (39 atoms, 9 k-points, cell with vacuum) on 4 vCPUs (AMD EPYC), summing to 53 s.", "r²SCAN single point with band energies, 3 runs (cell with vacuum): from 40 s (52 atoms, 16 k-points, bands at 38 k-points) to 61 s (65 atoms, 16 k-points, bands at 28 k-points) on 16 vCPUs (AMD EPYC), summing to 2.6 min.", "r²SCAN single point with band energies, 2 runs (13 atoms, bands at 1 k-point): 6 s (48 k-points) and 8 s (64 k-points) on 4 vCPUs (AMD EPYC).", "HSE06 single point with band energies (13 atoms, 64 k-points, bands at 1 k-point): 21 s on 16 vCPUs (AMD EPYC).", "HSE06 single point, 3 runs (cell with vacuum): from 31 s (39 atoms, 9 k-points) to 93 s (52 atoms, 6 k-points) on 16 vCPUs (AMD EPYC), summing to 2.7 min.", "Together these used 5.8 vCPU-hours.", "These runs were for 3 cuts of its faces together."]}}